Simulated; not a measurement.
{"formula": "RbBH4", "space_group": "F-43m", "property": "the elastic constants, and the bulk, shear and Young's moduli", "method": {"name": "small strains, starting from the crystal as relaxed in optB88-vdW", "program": "VASP 6.6.1", "run_in": "optB88-vdW", "as_run": ["VASP strained the relaxed crystal, in optB88-vdW."], "in_general": "The cell is strained slightly along each independent direction, its atoms are relaxed, and the elastic constants are read from the stresses, in the ground state's own method and magnetic order. The moduli are Hill's means for a dense polycrystal at 0 K. They say how a perfect crystal gives at first, and nothing of when it yields or breaks. Our DFT code, VASP or ABINIT gives the forces and stresses, and our own scripts fit the constants to them. Outside our DFT code they also relax the atoms, and they correct VASP's stress for its cutoff.", "caveats": ["At room temperature it is cubic, with its BH₄ ions oriented at random. This is an ordered cubic model, in which they all have the same orientation."]}, "notes": ["VASP strained the relaxed crystal, in optB88-vdW."], "caution": "Some of these results are doubtful; see the notes after them.", "values": {"bulk_modulus_in_GPa": 16, "shear_modulus_in_GPa": 9, "Young's_modulus_in_GPa": 22}, "structure": {"cell": {"a": 6.883}, "sites": [["Rb", "4a", 0, 0, 0], ["B", "4b", 0.5, 0.5, 0.5], ["H", "16e", 0.3969, 0.3969, 0.3969]], "relaxed_in": "optB88-vdW", "starting_structure": "a calculated one from the Materials Project"}, "notes_on_the_results": {"notes": ["Elastic constants in GPa (atoms relaxed under strains of about 1%): C₁₁ = 39.0, C₁₂ = 3.8, C₄₄ = 5.2.", "A polycrystal, by Hill's mean: bulk modulus 15.6 GPa, shear modulus 8.7 GPa, Young's modulus 21.9 GPa, Poisson's ratio 0.27. The crystal is so anisotropic that the mean is only a rough guide, since Reuss's and Voigt's bounds put the shear modulus between 7.2 and 10.1 GPa."]}, "run_times": {"this_calculation": ["The learned potential PET-OMat, finite-difference Hessian to precondition DFT's relaxation, 2 runs (6 atoms): 8 to 13 s each on 4 vCPUs (Intel Xeon).", "VASP, optB88-vdW relaxation in a fixed cell for the elastic constants, 2 runs (6 atoms, 6×6×6 k-mesh, 3 steps): 45 to 49 s each on 16 vCPUs (AMD EPYC).", "Together these used 26 vCPU-minutes."]}}